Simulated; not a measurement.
{"series": "Ions by the loss of X from GeHX, in the gas", "what_changes": "the ligand X", "about": "These values are gathered from the members' own records, and the series may have further members that aren't given here. A pair of members is compared in the methods that have both. The methods disagree on it if two put it in opposite orders, each by more than any stated margin, and it's otherwise too close to tell if one is within that margin. Signs are counted likewise. A percentage is null where the mean size is within the margin. Agreement between methods doesn't show that they're right.", "quantities": [{"quantity": "the threshold at 0 K of dissociative attachment, with the electron on what is lost, in eV", "methods_and_checks": ["A threshold is the least energy that an electron has to bring for the parts at rest, with no barrier or resonance calculated, and a negative one means that the step gives out energy. Single points in PySCF, in a triple-zeta basis with diffuse functions (quadruple zeta for CCSD(T)), on ωB97X-D3(BJ) structures, with a shared spin–orbit shift and, unless the value is vertical, zero-point energy. A member may never have been made. Each ion has the lowest form that any start reached. Other isomers weren't searched for, and may lie lower. Thresholds of attachment aren't checked against measurements."], "members": [{"member": "e⁻ + GeH2 → GeH + H⁻ (X = H)", "ωB97M-V": 2.14, "PBE0-D3(BJ)": 2.23, "r²SCAN-D4": 2.17, "B2GP-PLYP-D3(BJ)": 2.33, "CCSD(T)": 2.2}, {"member": "e⁻ + GeHMe → GeH + CH3⁻ (X = Me)", "ωB97M-V": 2.64, "PBE0-D3(BJ)": 2.72, "r²SCAN-D4": 2.64, "B2GP-PLYP-D3(BJ)": 2.69, "CCSD(T)": 2.63}, {"member": "e⁻ + GeHEt → GeH + C2H5⁻ (X = Et)", "ωB97M-V": 2.76, "PBE0-D3(BJ)": 2.85, "r²SCAN-D4": 2.76, "B2GP-PLYP-D3(BJ)": 2.85, "CCSD(T)": 2.77}, {"member": "e⁻ + GeH(CF3) → GeH + CF3⁻ (X = CF3, trifluoromethyl)", "ωB97M-V": 0.9, "PBE0-D3(BJ)": 1.06, "r²SCAN-D4": 1.0, "B2GP-PLYP-D3(BJ)": 0.99, "CCSD(T)": 0.94}, {"member": "e⁻ + GeH(vinyl) → GeH + C2H3⁻ (X = vinyl, vinyl)", "ωB97M-V": 2.44, "PBE0-D3(BJ)": 2.58, "r²SCAN-D4": 2.51, "B2GP-PLYP-D3(BJ)": 2.59, "CCSD(T)": 2.49}, {"member": "e⁻ + GeH(SiH3) → GeH + SiH3⁻ (X = SiH3, silyl)", "ωB97M-V": 0.98, "PBE0-D3(BJ)": 1.09, "r²SCAN-D4": 1.04, "B2GP-PLYP-D3(BJ)": 1.17, "CCSD(T)": 1.03}, {"member": "e⁻ + GeH(GeH3) → GeH + GeH3⁻ (X = GeH3, germyl)", "ωB97M-V": 0.64, "PBE0-D3(BJ)": 0.76, "r²SCAN-D4": 0.69, "B2GP-PLYP-D3(BJ)": 0.85, "CCSD(T)": 0.72}, {"member": "e⁻ + GeHF → GeH + F⁻ (X = F)", "ωB97M-V": 1.94, "PBE0-D3(BJ)": 1.93, "r²SCAN-D4": 1.99, "B2GP-PLYP-D3(BJ)": 1.91, "CCSD(T)": 1.94}, {"member": "e⁻ + GeHCl → GeH + Cl⁻ (X = Cl)", "ωB97M-V": 0.45, "PBE0-D3(BJ)": 0.52, "r²SCAN-D4": 0.5, "B2GP-PLYP-D3(BJ)": 0.49, "CCSD(T)": 0.45}, {"member": "e⁻ + GeHBr → GeH + Br⁻ (X = Br)", "ωB97M-V": 0.14, "PBE0-D3(BJ)": 0.24, "r²SCAN-D4": 0.21, "B2GP-PLYP-D3(BJ)": 0.22, "CCSD(T)": 0.13}, {"member": "e⁻ + GeHI → GeH + I⁻ (X = I)", "ωB97M-V": -0.23, "PBE0-D3(BJ)": -0.09, "r²SCAN-D4": -0.12, "B2GP-PLYP-D3(BJ)": -0.08, "CCSD(T)": -0.21}, {"member": "e⁻ + GeH(NH2) → GeH + NH2⁻ (X = NH2, amido)", "ωB97M-V": 3.07, "PBE0-D3(BJ)": 3.15, "r²SCAN-D4": 3.13, "B2GP-PLYP-D3(BJ)": 3.11, "CCSD(T)": 3.05}, {"member": "e⁻ + GeH(NMe2) → GeH + NMe2⁻ (X = NMe2, dimethylamido)", "ωB97M-V": 2.8, "PBE0-D3(BJ)": 2.83, "r²SCAN-D4": 2.79, "B2GP-PLYP-D3(BJ)": 2.94, "CCSD(T)": 2.9}, {"member": "e⁻ + GeH(OH) → GeH + OH⁻ (X = OH, hydroxo)", "ωB97M-V": 2.54, "PBE0-D3(BJ)": 2.58, "r²SCAN-D4": 2.6, "B2GP-PLYP-D3(BJ)": 2.54, "CCSD(T)": 2.52}, {"member": "e⁻ + GeH(OMe) → GeH + OCH3⁻ (X = OMe, methoxo)", "ωB97M-V": 2.26, "PBE0-D3(BJ)": 2.23, "r²SCAN-D4": 2.24, "B2GP-PLYP-D3(BJ)": 2.33, "CCSD(T)": 2.29}], "agreement": {"margin": 0.05, "all methods": {"on_each_member's_sign": {"agree": 15, "disagree": 0}, "on_each_pair's_order": {"agree": 100, "disagree": 0, "too_close_to_tell": 5}}, "PBE0-D3(BJ) against ωB97M-V": {"on_each_member's_sign": {"agree": 15, "disagree": 0}, "on_each_pair's_order": {"agree": 101, "disagree": 0, "too_close_to_tell": 4}, "mean_difference": 0.0807, "mean_absolute_difference_as_percent_of_the_mean_size": 5.0, "mean_absolute_difference_in_changes_between_members_as_percent_of_their_mean_size": 4.9}, "r²SCAN-D4 against ωB97M-V": {"on_each_member's_sign": {"agree": 15, "disagree": 0}, "on_each_pair's_order": {"agree": 102, "disagree": 0, "too_close_to_tell": 3}, "mean_difference": 0.0453, "mean_absolute_difference_as_percent_of_the_mean_size": 2.9, "mean_absolute_difference_in_changes_between_members_as_percent_of_their_mean_size": 3.5}, "B2GP-PLYP-D3(BJ) against ωB97M-V": {"on_each_member's_sign": {"agree": 15, "disagree": 0}, "on_each_pair's_order": {"agree": 102, "disagree": 0, "too_close_to_tell": 3}, "mean_difference": 0.0973, "mean_absolute_difference_as_percent_of_the_mean_size": 5.9, "mean_absolute_difference_in_changes_between_members_as_percent_of_their_mean_size": 6.7}, "CCSD(T) against ωB97M-V": {"on_each_member's_sign": {"agree": 15, "disagree": 0}, "on_each_pair's_order": {"agree": 103, "disagree": 0, "too_close_to_tell": 2}, "mean_difference": 0.0253, "mean_absolute_difference_as_percent_of_the_mean_size": 1.9, "mean_absolute_difference_in_changes_between_members_as_percent_of_their_mean_size": 3.4}}}, {"quantity": "the threshold at 0 K of dissociative ionisation, in eV", "methods_and_checks": ["A threshold is the least energy that an electron has to bring for the parts at rest, with no barrier or resonance calculated, and a negative one means that the step gives out energy. Single points in PySCF, in a triple-zeta basis with diffuse functions (quadruple zeta for CCSD(T)), on ωB97X-D3(BJ) structures, with a shared spin–orbit shift and, unless the value is vertical, zero-point energy. A member may never have been made. Each ion has the lowest form that any start reached. Other isomers weren't searched for, and may lie lower. The check that follows covers only the members that are marked as within it. On 16 measured thresholds of dissociative ionisation (of halomethanes, three hydrides and three carbonyls), ωB97M-V is off by a mean of 0.25 eV (2.1%), which passes the limit of 3% that was set beforehand, as do its trends."], "members": [{"member": "e⁻ + GeH2 → GeH⁺ + H + 2 e⁻ (X = H)", "ωB97M-V": 10.58, "PBE0-D3(BJ)": 10.65, "r²SCAN-D4": 10.84, "B2GP-PLYP-D3(BJ)": 10.57, "CCSD(T)": 10.69}, {"member": "e⁻ + GeHMe → GeH⁺ + CH3 + 2 e⁻ (X = Me)", "ωB97M-V": 10.37, "PBE0-D3(BJ)": 10.49, "r²SCAN-D4": 10.5, "B2GP-PLYP-D3(BJ)": 10.38, "CCSD(T)": 10.45}, {"member": "e⁻ + GeHEt → GeH⁺ + C2H5 + 2 e⁻ (X = Et)", "ωB97M-V": 10.2, "PBE0-D3(BJ)": 10.3, "r²SCAN-D4": 10.32, "B2GP-PLYP-D3(BJ)": 10.24, "CCSD(T)": 10.31}, {"member": "e⁻ + GeH(CF3) → GeH⁺ + CF3 + 2 e⁻ (X = CF3, trifluoromethyl)", "ωB97M-V": 10.42, "PBE0-D3(BJ)": 10.4, "r²SCAN-D4": 10.5, "B2GP-PLYP-D3(BJ)": 10.38, "CCSD(T)": 10.48}, {"member": "e⁻ + GeH(vinyl) → GeH⁺ + C2H3 + 2 e⁻ (X = vinyl, vinyl)", "ωB97M-V": 10.83, "PBE0-D3(BJ)": 10.94, "r²SCAN-D4": 10.97, "B2GP-PLYP-D3(BJ)": 10.93, "CCSD(T)": 10.93}, {"member": "e⁻ + GeH(SiH3) → GeH⁺ + SiH3 + 2 e⁻ (X = SiH3, silyl)", "ωB97M-V": 10.11, "PBE0-D3(BJ)": 10.25, "r²SCAN-D4": 10.31, "B2GP-PLYP-D3(BJ)": 10.15, "CCSD(T)": 10.18}, {"member": "e⁻ + GeH(GeH3) → GeH⁺ + GeH3 + 2 e⁻ (X = GeH3, germyl)", "ωB97M-V": 9.95, "PBE0-D3(BJ)": 10.18, "r²SCAN-D4": 10.26, "B2GP-PLYP-D3(BJ)": 10.1, "CCSD(T)": 10.1}, {"member": "e⁻ + GeHF → GeH⁺ + F + 2 e⁻ (X = F)", "ωB97M-V": 12.96, "PBE0-D3(BJ)": 12.99, "r²SCAN-D4": 13.27, "B2GP-PLYP-D3(BJ)": 13.0, "CCSD(T)": 13.05}, {"member": "e⁻ + GeHCl → GeH⁺ + Cl + 2 e⁻ (X = Cl)", "ωB97M-V": 11.71, "PBE0-D3(BJ)": 11.88, "r²SCAN-D4": 12.07, "B2GP-PLYP-D3(BJ)": 11.73, "CCSD(T)": 11.75}, {"member": "e⁻ + GeHBr → GeH⁺ + Br + 2 e⁻ (X = Br)", "ωB97M-V": 11.05, "PBE0-D3(BJ)": 11.34, "r²SCAN-D4": 11.53, "B2GP-PLYP-D3(BJ)": 11.18, "CCSD(T)": 11.16}, {"member": "e⁻ + GeHI → GeH⁺ + I + 2 e⁻ (X = I)", "ωB97M-V": 10.38, "PBE0-D3(BJ)": 10.72, "r²SCAN-D4": 10.87, "B2GP-PLYP-D3(BJ)": 10.56, "CCSD(T)": 10.5}, {"member": "e⁻ + GeH(NH2) → GeH⁺ + NH2 + 2 e⁻ (X = NH2, amido)", "ωB97M-V": 11.42, "PBE0-D3(BJ)": 11.53, "r²SCAN-D4": 11.65, "B2GP-PLYP-D3(BJ)": 11.49, "CCSD(T)": 11.54}, {"member": "e⁻ + GeH(NMe2) → GeH⁺ + NMe2 + 2 e⁻ (X = NMe2, dimethylamido)", "ωB97M-V": 10.95, "PBE0-D3(BJ)": 11.07, "r²SCAN-D4": 11.18, "B2GP-PLYP-D3(BJ)": 11.13, "CCSD(T)": 11.18}, {"member": "e⁻ + GeH(OH) → GeH⁺ + OH + 2 e⁻ (X = OH, hydroxo)", "ωB97M-V": 11.93, "PBE0-D3(BJ)": 12.0, "r²SCAN-D4": 12.21, "B2GP-PLYP-D3(BJ)": 12.01, "CCSD(T)": 12.07}, {"member": "e⁻ + GeH(OMe) → GeH⁺ + OCH3 + 2 e⁻ (X = OMe, methoxo)", "ωB97M-V": 11.4, "PBE0-D3(BJ)": 11.45, "r²SCAN-D4": 11.62, "B2GP-PLYP-D3(BJ)": 11.56, "CCSD(T)": 11.6}], "agreement": {"margin": 0.05, "all methods": {"on_each_member's_sign": {"agree": 15, "disagree": 0}, "on_each_pair's_order": {"agree": 97, "disagree": 2, "too_close_to_tell": 6}}, "PBE0-D3(BJ) against ωB97M-V": {"on_each_member's_sign": {"agree": 15, "disagree": 0}, "on_each_pair's_order": {"agree": 99, "disagree": 1, "too_close_to_tell": 5}, "mean_difference": 0.129, "mean_absolute_difference_as_percent_of_the_mean_size": 1.2, "mean_absolute_difference_in_changes_between_members_as_percent_of_their_mean_size": 11.6}, "r²SCAN-D4 against ωB97M-V": {"on_each_member's_sign": {"agree": 15, "disagree": 0}, "on_each_pair's_order": {"agree": 98, "disagree": 0, "too_close_to_tell": 7}, "mean_difference": 0.256, "mean_absolute_difference_as_percent_of_the_mean_size": 2.3, "mean_absolute_difference_in_changes_between_members_as_percent_of_their_mean_size": 15.2}, "B2GP-PLYP-D3(BJ) against ωB97M-V": {"on_each_member's_sign": {"agree": 15, "disagree": 0}, "on_each_pair's_order": {"agree": 98, "disagree": 0, "too_close_to_tell": 7}, "mean_difference": 0.0767, "mean_absolute_difference_as_percent_of_the_mean_size": 0.8, "mean_absolute_difference_in_changes_between_members_as_percent_of_their_mean_size": 9.0}, "CCSD(T) against ωB97M-V": {"on_each_member's_sign": {"agree": 15, "disagree": 0}, "on_each_pair's_order": {"agree": 100, "disagree": 0, "too_close_to_tell": 5}, "mean_difference": 0.115, "mean_absolute_difference_as_percent_of_the_mean_size": 1.1, "mean_absolute_difference_in_changes_between_members_as_percent_of_their_mean_size": 6.1}}}, {"quantity": "the threshold at 0 K of dissociative attachment, with the electron on what remains, in eV", "methods_and_checks": ["A threshold is the least energy that an electron has to bring for the parts at rest, with no barrier or resonance calculated, and a negative one means that the step gives out energy. Single points in PySCF, in a triple-zeta basis with diffuse functions (quadruple zeta for CCSD(T)), on ωB97X-D3(BJ) structures, with a shared spin–orbit shift and, unless the value is vertical, zero-point energy. A member may never have been made. Each ion has the lowest form that any start reached. Other isomers weren't searched for, and may lie lower. Thresholds of attachment aren't checked against measurements."], "members": [{"member": "e⁻ + GeH2 → GeH⁻ + H (X = H)", "ωB97M-V": 1.84, "PBE0-D3(BJ)": 1.59, "r²SCAN-D4": 1.5, "B2GP-PLYP-D3(BJ)": 1.76, "CCSD(T)": 1.77}, {"member": "e⁻ + GeHMe → GeH⁻ + CH3 (X = Me)", "ωB97M-V": 1.63, "PBE0-D3(BJ)": 1.43, "r²SCAN-D4": 1.16, "B2GP-PLYP-D3(BJ)": 1.57, "CCSD(T)": 1.52}, {"member": "e⁻ + GeHEt → GeH⁻ + C2H5 (X = Et)", "ωB97M-V": 1.46, "PBE0-D3(BJ)": 1.24, "r²SCAN-D4": 0.98, "B2GP-PLYP-D3(BJ)": 1.43, "CCSD(T)": 1.39}, {"member": "e⁻ + GeH(CF3) → GeH⁻ + CF3 (X = CF3, trifluoromethyl)", "ωB97M-V": 1.68, "PBE0-D3(BJ)": 1.33, "r²SCAN-D4": 1.15, "B2GP-PLYP-D3(BJ)": 1.57, "CCSD(T)": 1.55}, {"member": "e⁻ + GeH(vinyl) → GeH⁻ + C2H3 (X = vinyl, vinyl)", "ωB97M-V": 2.08, "PBE0-D3(BJ)": 1.88, "r²SCAN-D4": 1.63, "B2GP-PLYP-D3(BJ)": 2.12, "CCSD(T)": 2.0}, {"member": "e⁻ + GeH(SiH3) → GeH⁻ + SiH3 (X = SiH3, silyl)", "ωB97M-V": 1.37, "PBE0-D3(BJ)": 1.19, "r²SCAN-D4": 0.96, "B2GP-PLYP-D3(BJ)": 1.34, "CCSD(T)": 1.25}, {"member": "e⁻ + GeH(GeH3) → GeH⁻ + GeH3 (X = GeH3, germyl)", "ωB97M-V": 1.21, "PBE0-D3(BJ)": 1.12, "r²SCAN-D4": 0.92, "B2GP-PLYP-D3(BJ)": 1.29, "CCSD(T)": 1.17}, {"member": "e⁻ + GeHF → GeH⁻ + F (X = F)", "ωB97M-V": 4.22, "PBE0-D3(BJ)": 3.93, "r²SCAN-D4": 3.93, "B2GP-PLYP-D3(BJ)": 4.19, "CCSD(T)": 4.12}, {"member": "e⁻ + GeHCl → GeH⁻ + Cl (X = Cl)", "ωB97M-V": 2.97, "PBE0-D3(BJ)": 2.82, "r²SCAN-D4": 2.72, "B2GP-PLYP-D3(BJ)": 2.92, "CCSD(T)": 2.82}, {"member": "e⁻ + GeHBr → GeH⁻ + Br (X = Br)", "ωB97M-V": 2.31, "PBE0-D3(BJ)": 2.28, "r²SCAN-D4": 2.19, "B2GP-PLYP-D3(BJ)": 2.37, "CCSD(T)": 2.24}, {"member": "e⁻ + GeHI → GeH⁻ + I (X = I)", "ωB97M-V": 1.64, "PBE0-D3(BJ)": 1.66, "r²SCAN-D4": 1.53, "B2GP-PLYP-D3(BJ)": 1.75, "CCSD(T)": 1.57}, {"member": "e⁻ + GeH(NH2) → GeH⁻ + NH2 (X = NH2, amido)", "ωB97M-V": 2.68, "PBE0-D3(BJ)": 2.47, "r²SCAN-D4": 2.31, "B2GP-PLYP-D3(BJ)": 2.68, "CCSD(T)": 2.61}, {"member": "e⁻ + GeH(NMe2) → GeH⁻ + NMe2 (X = NMe2, dimethylamido)", "ωB97M-V": 2.21, "PBE0-D3(BJ)": 2.01, "r²SCAN-D4": 1.84, "B2GP-PLYP-D3(BJ)": 2.32, "CCSD(T)": 2.25}, {"member": "e⁻ + GeH(OH) → GeH⁻ + OH (X = OH, hydroxo)", "ωB97M-V": 3.19, "PBE0-D3(BJ)": 2.94, "r²SCAN-D4": 2.87, "B2GP-PLYP-D3(BJ)": 3.2, "CCSD(T)": 3.14}, {"member": "e⁻ + GeH(OMe) → GeH⁻ + OCH3 (X = OMe, methoxo)", "ωB97M-V": 2.66, "PBE0-D3(BJ)": 2.39, "r²SCAN-D4": 2.27, "B2GP-PLYP-D3(BJ)": 2.75, "CCSD(T)": 2.68}], "agreement": {"margin": 0.05, "all methods": {"on_each_member's_sign": {"agree": 15, "disagree": 0}, "on_each_pair's_order": {"agree": 97, "disagree": 2, "too_close_to_tell": 6}}, "PBE0-D3(BJ) against ωB97M-V": {"on_each_member's_sign": {"agree": 15, "disagree": 0}, "on_each_pair's_order": {"agree": 99, "disagree": 1, "too_close_to_tell": 5}, "mean_difference": -0.191, "mean_absolute_difference_as_percent_of_the_mean_size": 8.8, "mean_absolute_difference_in_changes_between_members_as_percent_of_their_mean_size": 11.8}, "r²SCAN-D4 against ωB97M-V": {"on_each_member's_sign": {"agree": 15, "disagree": 0}, "on_each_pair's_order": {"agree": 98, "disagree": 0, "too_close_to_tell": 7}, "mean_difference": -0.346, "mean_absolute_difference_as_percent_of_the_mean_size": 15.7, "mean_absolute_difference_in_changes_between_members_as_percent_of_their_mean_size": 15.2}, "B2GP-PLYP-D3(BJ) against ωB97M-V": {"on_each_member's_sign": {"agree": 15, "disagree": 0}, "on_each_pair's_order": {"agree": 98, "disagree": 0, "too_close_to_tell": 7}, "mean_difference": 0.00733, "mean_absolute_difference_as_percent_of_the_mean_size": 2.7, "mean_absolute_difference_in_changes_between_members_as_percent_of_their_mean_size": 9.1}, "CCSD(T) against ωB97M-V": {"on_each_member's_sign": {"agree": 15, "disagree": 0}, "on_each_pair's_order": {"agree": 100, "disagree": 0, "too_close_to_tell": 5}, "mean_difference": -0.0713, "mean_absolute_difference_as_percent_of_the_mean_size": 3.6, "mean_absolute_difference_in_changes_between_members_as_percent_of_their_mean_size": 6.2}}}]}